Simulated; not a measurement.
{"formula": "La2RhIrGe4", "space_group": "Amm2", "property": "Bader charges", "method": {"name": "r²SCAN, with Bader's analysis of the density", "program": "our DFT code", "known_error": "In our tests on over 100 crystals, our DFT code's and VASP's mean charges of an element differed by 0.01 e in the median, and by about 0.3 e at most, in perchlorates, where our DFT code's match a calculation with all the electrons."}, "notes": ["Sites are numbered by element in the order of the structure's list, and are given only where an element's atoms differ by 0.05 e or more.", "A Bader charge is not an oxidation state: in a salt it's usually smaller, and in an alloy it also counts how the atoms share the space.", "Our own script averages the atoms' charges, and gives any maximum of the density on a bond between two like atoms of a non-metal or metalloid to those atoms.", "Electrons between the atoms, as in an electride, count as an atom's unless the density has a maximum there.", "The values leave out spin–orbit coupling."], "structure": {"cell": {"a": 4.375, "b": 4.405, "c": 17.252}, "sites": [["La", "2a", 0, 0, 0], ["La", "2b", 0.5, 0, 0.2175], ["Rh", "2a", 0, 0, 0.7895], ["Ir", "2b", 0.5, 0, 0.4284], ["Ge", "2a", 0, 0, 0.3584], ["Ge", "2a", 0, 0, 0.6497], ["Ge", "2b", 0.5, 0, 0.5679], ["Ge", "2b", 0.5, 0, 0.858]], "relaxed_in": "r²SCAN", "starting_structure": "a calculated one from the Open Quantum Materials Database"}, "values": {"mean_charges_e": {"La": 1.58, "Rh": -0.93, "Ir": -1.26, "Ge": -0.24}, "charges_of_unlike_sites_e": {"Ge1": 0.12, "Ge2": -0.65, "Ge3": -0.55, "Ge4": 0.12}, "mean_basin_volumes_Å3": {"La": 22.0, "Rh": 20.2, "Ir": 22.9, "Ge": 19.8}}, "ground_state": {"method": "r²SCAN", "program": "our DFT code", "energy_above_hull_meV_per_atom": 1, "magnetic_order": "none"}, "run_times": {"this_property": ["Our DFT code, r²SCAN single point with Bader charges (8 atoms, 512 k-points): 56 s on 4 vCPUs (AMD EPYC)."]}}